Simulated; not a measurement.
{"formula": "BiAsTe3", "space_group": "P2_1/m", "property": "surface energy and band edges", "of": {"face": "(1 0 0)", "terminations": ["As0.5Te (out of AsTe), with Bi at 0.84 Å beneath it as cut", "0.5 As (out of AsTe), with Te at 1.30 Å, Te at 1.94 Å, AsTe at 3.27 Å and Bi at 4.12 Å beneath it as cut"]}, "method": {"name": "r²SCAN+rVV10 on a slab", "program": "dft"}, "notes": ["The cut shares one plane's atoms unevenly between the two sides, and a face that ends in a whole plane can have very different values.", "The cut breaks 6.4 As–Te (2.75 to 3.11 Å) and 2.1 Bi–Te (3.35 Å) bonds per nm², for the two new faces together.", "The slab's two sides differ, so its energy and stress are their means, and any pair of numbers is in the order of the terminations.", "The slab is bare and stoichiometric. A learned potential (PET-OMat) chose its cut.", "The values leave out spin–orbit coupling.", "The remaining notes are on the crystal's structure and ground state.", "The ground state's two gaps alone don't show whether spin–orbit coupling has inverted the bands.", "Without spin–orbit coupling, the gap in r²SCAN+rVV10 of a compound of Pb, Bi or Po can be far wider than the real one, as it is in PbTe and Bi₂Te₃.", "With spin–orbit coupling a gap in r²SCAN+rVV10 is usually too narrow, unless the bands are inverted, so it needn't be nearer the real one than the gap without."], "caution": "Some of these results are doubtful; see the notes after them.", "values": {"mean_surface_energy_J_per_m2": null, "ionisation_energy_eV": null, "electron_affinity_eV": null}, "structure": {"cell": {"a": 7.166, "b": 4.177, "c": 11.136, "beta": 99.86}, "sites": [["Bi", "2e", 0.1469, 0.25, 0.1446], ["As", "2e", 0.2701, 0.25, 0.4955], ["Te", "2e", 0.5454, 0.25, 0.3511], ["Te", "2e", 0.7371, 0.25, 0.0292], ["Te", "2e", 0.9538, 0.25, 0.6544]], "relaxed_in": "r²SCAN+rVV10", "starting_structure": "a calculated one from the Alexandria database", "slab": {"atoms": 60, "thickness_A": 21.2, "surface_cell": {"a": 8.35, "b": 11.14, "gamma": 90.0}}}, "ground_state": {"method": "r²SCAN+rVV10", "program": "dft", "energy_above_hull_meV_per_atom": 56, "magnetic_order": "none"}, "notes_on_the_results": {"notes": ["As cut, the slab has an electric field inside, from a polar cut or from charge that passes between its sides, and it wasn't relaxed. Another termination of this face needn't have one. Such a field tilts a slab's levels, and makes its energy depend on its thickness. So its figures are unreliable, and none is given as a value."], "on_the_method": {"known_error": "None applies, since it gives no value."}}, "run_times": {"this_property": ["The learned potential PET-OMat, first guess at the structure, which DFT may not use (10 atoms): 8 s on 4 vCPUs (Intel Xeon).", "The learned potential PET-OMat, screening and relaxations of candidate slabs, 3 runs (at most 128 atoms): from 64 s (1 face) to 4.9 min (14 faces) on 16 vCPUs (AMD EPYC), summing to 7.1 min.", "r²SCAN+rVV10 relaxation in a fixed cell (20 atoms, 12 k-points, cell with vacuum, 5 steps): 54 s on 4 vCPUs (Intel Xeon 6975P-C).", "r²SCAN+rVV10 relaxation in a fixed cell, 5 runs (12 k-points, cell with vacuum): from 26 s (20 atoms, 9 steps) to 2.6 min (50 atoms, 5 steps) on 16 vCPUs, summing to 5.5 min.", "r²SCAN+rVV10 single point, 9 runs: from 16 s (10 atoms, 105 k-points) to 92 s (30 atoms, 14 k-points, cell with vacuum) on 4 vCPUs (Intel Xeon), summing to 6.2 min.", "r²SCAN+rVV10 single point, 10 runs: from 16 s (30 atoms, 21 k-points, cell with vacuum) to 2.3 min (60 atoms, 35 k-points, cell with vacuum) on 16 vCPUs (Intel Xeon), summing to 9.1 min.", "r²SCAN+rVV10 single point with band energies, 3 runs (bands at 21 k-points, cell with vacuum): from 39 s (30 atoms, 21 k-points) to 2.2 min (50 atoms, 14 k-points) on 16 vCPUs (Intel Xeon), summing to 3.8 min.", "r²SCAN+rVV10 single point with band energies (10 atoms, 70 k-points, bands at 1 k-point): 13 s on 4 vCPUs (Intel Xeon).", "HSE06 single point with band energies (10 atoms, 70 k-points, bands at 9 k-points): 37 s on 32 vCPUs (AMD EPYC).", "HSE06 single point, 3 runs (cell with vacuum): from 74 s to 1.9 min (both of those: 20 atoms, 8 k-points) on 16 vCPUs (Intel Xeon), summing to 4.5 min.", "Together these used 8.8 vCPU-hours.", "These runs were for 5 cuts of its faces together."]}}